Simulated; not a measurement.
{"fragment": "Cl", "formula": "Cl", "covered_by": "O*, 22 in the cell, or 20.5 a nm²", "face": "RuAl(100)", "about": "Part of a network of reactions for the thermal atomic layer deposition of RuAl on itself. The slab was cut from the crystal at rev-vdW-DF2's lattice (a = 2.993 Å), and is 8.8 Å thick, with its lowest 57% of atoms held and Al outermost. In rev-vdW-DF2 it had the lowest surface energy of 8 endings of 5 low-index faces that aren't polar, each in its smallest cell, at chemical potentials midway between those of the film's equilibria with its two neighbouring solids. In rev-vdW-DF2's tests of this slab with Cl, CO and an adatom, a finer k-mesh than the energies' moved an energy of adsorption by up to 0.02 eV (0.9%), a wider cell (where the site was the same) by 0.02 eV (0.9%), and more held layers by 0.02 eV (1.2%), where the percentages are of those energies' mean size.", "method": "Plane-wave PAW DFT in our DFT code. rev-vdW-DF2 made the structures and vibrations, from starts that learned potentials proposed, and r²SCAN+rVV10, optB88-vdW and RPBE are single points on those structures. optB88-vdW is close kin to rev-vdW-DF2, so their agreement shows little. RPBE has no dispersion, so it binds large fragments too weakly, to the slab and to each other. A star marks what is adsorbed. Energies are electronic, with no zero-point energy unless they say so. PET-MAD ran with D3 dispersion. The slab is Al48Ru36, with its lowest 48 atoms held, in a cell of 1.07 nm² by 25 Å, with a dipole correction. Its k-mesh is 2×2 shifted for structures and 3×3 for energies, which are extrapolated from a Gaussian smearing of 0.2 eV. Each energy had a search for lower electronic states. rev-vdW-DF2's also tested for a magnet, and the other methods have spin only where it found one. In a bond or a structure the slab's atoms are marked (s) and the layer's (l), and z is from the slab's highest atom under the layer alone. Atoms count as bonded within 1.22 times the sum of their covalent radii plus 0.1 Å, and hollows of different stacking aren't told apart. Wavenumbers are with the slab held still, so by the reduced mass the stretch of a bond to one of its atoms is too low, by up to about half where that atom is much the lighter. The layer is held still too, so the stretch of a heavy atom's bond to one of its light atoms can be several times too low. The layer's copies are spectators, and whatever the equation names is added to them. Every structure has that same count, which stay whole on the slab but are arranged anew, and its energy is taken against the layer alone, as its own search arranged it, which needn't be the lowest way. What is added can squeeze the spectators into the rest of a small cell, which can cost more than on a wide face at this coverage. Only a metal atom that is added, bare or in a complex, may bond to spectators, and not if one of its ligands is their like. Any other bond to one counts as another species, and so as another step. Whether such a layer would form, or last at a process's temperature, isn't tested here.", "the_layer_alone_in_rev-vdW-DF2": {"copies_by_their_bonds": {"O to 2 Al and 2 Ru": 10, "O to 2 Al": 8, "O to 3 Al": 3, "O to 3 Al and 1 Ru": 1}, "copies_under_a_slab_atom": 10, "it_rebuilds_the_face": "It moves atoms of the slab by up to about 1.5 Å."}, "known_errors": ["Against 9 binding energies of H, O and small molecules on Ru, Rh and Ir, derived from measurements, the mean absolute error was 0.33 eV (29% of the mean size) in rev-vdW-DF2, 0.49 (43%) in r²SCAN+rVV10, 0.33 (29%) in optB88-vdW and 0.29 (25%) in RPBE. In rev-vdW-DF2, all of them were too strong. RPBE's error is mostly that of NH₃ and two alkanes, which it binds too weakly or not at all. In rev-vdW-DF2, 7 differences between them of over 0.2 eV (0.61 on average) were 25% off, and 100% had the right sign. So rev-vdW-DF2 missed our pass mark (0.2 eV and 25%, with differences under 50% off and 85% right in sign). Trends between faces are barely tested. No measured case had a halogen, a precursor or a large ligand, or was on Mo or a compound.", "That check is of clean faces. Among spectators only two values were checked, water's binding among O on Ru and CO's barrier to burning among O on Rh (with 0.44 of a layer, against the measured 0.5), and the mean absolute error was 0.18 eV (20% of the mean size) in rev-vdW-DF2, 0.33 (37%) in r²SCAN+rVV10, 0.18 (21%) in optB88-vdW and 0.27 (30%) in RPBE. These are too few for a pass.", "A lower arrangement may exist. A fragment that is no step's reactant has seldom had such a start.", "Of 161 random states and tops on covered faces, a search twice as long from another seed found one lower by over 0.1 eV for 29 (18%), by 1.12 eV at most, and only a higher one for 25. It found one for 1 of the 2 that had none.", "In 14 random cases with no spin in the narrower cells, VASP's r²SCAN+rVV10 gave the saddles' heights over their two ends within 0.008 eV of this program's on average (1.0% of their mean size), and 0.04 eV at worst."], "search": "The learned potential PET-MAD relaxed 56 starts, and then 32 changes to the lowest. Some were set aside, as two spectators came within bonding distance (18 starts); one of the slab's atoms left its site (9 starts). Another learned potential relaxed the lowest again. DFT relaxed 3 of the proposed structures.", "reaction": "Cl(g) → Cl*", "its_energy_eV": {"covered": {"r²SCAN+rVV10": -3.8, "optB88-vdW": -3.47, "RPBE": -2.4, "signs": "agree"}, "clean": {"rev-vdW-DF2": -4.21, "r²SCAN+rVV10": -4.2, "optB88-vdW": -4.24, "RPBE": -3.91}}, "rise_from_the_clean_face_eV": {"r²SCAN+rVV10": 0.4, "optB88-vdW": 0.77, "RPBE": 1.51, "signs": "agree"}, "in_rev-vdW-DF2": {"bonded": "Cl to 2 Al", "bonded_on_the_clean_face": "Cl to 1 Al", "bonds_to_the_slab_Å": {"Cl1–Al(s)": [2.23, 2.28]}, "bader_charge_e": -0.79, "work_function_eV": {"the_layer_alone": 6.61, "with_it": 6.74}, "wavenumbers_cm-1": "167 236 290", "to_the_nearest_spectators_Å": ["Cl1–O(l) 2.87", "Cl1–O(l) 2.98", "Cl1–O(l) 3.09"], "structure_Å": "Cl1 0.00 0.00 1.19; Al(s) -0.96 -1.52 -0.13; Al(s) 0.95 0.75 -0.75; O(l) 2.30 -0.84 -0.31; O(l) -2.34 1.77 0.66; O(l) -1.90 -0.39 -1.21"}, "notes_on_the_results": {"doubts": ["Cl*, with the layer, moves an atom of the slab by about 1.4 Å, so it doesn't simply lie on the face as that was cut."]}, "run_times": ["a search for a fragment's layers with the learned potential PET-MAD (109 atoms): 3,048 s on 16 vCPUs (AMD EPYC).", "anneals by molecular dynamics, and relaxations with a learned potential, and not DFT (106 atoms): 99 s on one shared H100.", "relaxations with a learned potential, and not DFT, 2 runs (106 to 107 atoms): 2 s each on one shared H100.", "rev-vdW-DF2 relaxation of a slab in our DFT code, 8 runs (106 to 107 atoms): 50 to 205 s each on 16 vCPUs (AMD EPYC, Intel Xeon).", "rev-vdW-DF2 single point on a slab in our DFT code, with a search for lower electronic states, 5 runs (106 to 107 atoms): 26 to 957 s each on 16 vCPUs (AMD EPYC, Intel Xeon).", "a search for a fragment's poses with the learned potential PET-MAD (85 atoms): 48 s on 16 vCPUs (AMD EPYC).", "a search for a fragment's poses among spectators with the learned potential PET-MAD (107 atoms): 679 s on 16 vCPUs (Intel Xeon).", "r²SCAN+rVV10 single point on a slab in our DFT code, with a search for lower electronic states, 3 runs (106 to 107 atoms): 94 to 417 s each on 16 vCPUs (AMD EPYC, Intel Xeon).", "optB88-vdW single point on a slab in our DFT code, with a search for lower electronic states, 3 runs (106 to 107 atoms): 42 to 63 s each on 16 vCPUs (AMD EPYC, Intel Xeon).", "RPBE single point on a slab in our DFT code, with a search for lower electronic states, 3 runs (106 to 107 atoms): 39 to 67 s each on 16 vCPUs (AMD EPYC, Intel Xeon).", "rev-vdW-DF2 force constants of an adsorbate by finite differences in our DFT code (107 atoms): 229 s on 16 vCPUs (Intel Xeon)."]}